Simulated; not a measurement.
{"formula": "Li3CuO2", "space_group": "Ibam", "property": "effective masses", "method": {"name": "r²SCAN without spin–orbit coupling or phonons, as the bare bands' conductivity masses, averaged over each edge's carriers at 300 K", "program": "The DFT code and BoltzTraP2 26.3.1", "known_error": "In our tests against HSE06 with spin–orbit coupling, r²SCAN's mean masses were 8% off for the electrons of 12 semiconductors and 13% off for the holes of nine, which were mostly too light."}, "notes": ["A carrier's mass is the harmonic mean over directions.", "The distance to the next band is the least at one k-point, among the states within 0.1 eV of the edge.", "Coordinates of k are in the reciprocal axes of the conventional cell.", "The remaining notes are on the crystal's structure and ground state.", "r²SCAN binds monovalent Cu in oxides too weakly against divalent Cu and the metal, by about 0.1 eV for each Cu atom in our test against measurement. So it makes Cu₂O unstable against CuO and Cu, though the real one is stable.", "r²SCAN puts Cu's and Ag's filled d levels too high, so such a compound's gap is typically 0.8 to 1.5 eV too narrow, and can close."], "caution": "Some of these results are doubtful; see the notes after them.", "structure": {"cell": {"a": 4.685, "b": 9.33, "c": 5.008}, "sites": [["Li", "4a", 0, 0, 0.25], ["Li", "8g", 0, 0.2568, 0.25], ["Cu", "4d", 0.5, 0, 0], ["O", "8j", 0.2173, 0.1384, 0]], "relaxed_in": "r²SCAN", "starting_structure": "a calculated one from the Alexandria database"}, "values": {"electron_mass_mₑ": 1.0, "electron_masses_by_direction_mₑ": {"along a": 0.82, "along c": 1.1, "along b": 1.2}, "electron_density_of_states_mass_mₑ": 1.3, "effective_density_of_conduction_states_at_300_K_per_cm3": 3.8e+19, "conduction_bottom_at": "near k = (0, 0.11, 0)", "distance_to_the_next_conduction_band_eV": 0.06, "hole_mass_mₑ": 0.94, "hole_masses_by_direction_mₑ": {"along c": 0.44, "along b": 2.1, "along a": 2.3}, "hole_density_of_states_mass_mₑ": 1.2, "effective_density_of_valence_states_at_300_K_per_cm3": 3.1e+19, "valence_top_at": "zone-boundary point k = (0, 1, 0)", "distance_to_the_next_valence_band_eV": 1.26}, "ground_state": {"method": "r²SCAN", "program": "dft", "energy_above_hull_meV_per_atom": 22, "magnetic_order": "none"}, "notes_on_the_results": {"notes": ["HSE06 puts the conduction bottom at zone-boundary point k = (0, 1, 0), so the electrons' masses may differ from these."]}, "run_times": {"this_property": ["r²SCAN single point with band energies, 2 runs (12 atoms, 75 k-points): 4 s (bands at 1 k-point) and 11 s (bands at 102 k-points) on 4 vCPUs (Intel Xeon).", "r²SCAN single point with band energies, 4 runs (12 atoms, 75 k-points): from 3 s (bands at 252 k-points) to 10 s (bands at 320 k-points) on 16 vCPUs, summing to 24 s.", "BoltzTraP2, band interpolation and Boltzmann transport (12 atoms, 3 bands, 598 irreducible k-points): 6 s on 4 vCPUs (AMD EPYC).", "Together these used 7.8 vCPU-minutes."]}}